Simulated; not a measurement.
{"formula": "NiPd2S2", "space_group": "Ibam", "property": "plasma frequency and Fermi velocity", "method": {"name": "r²SCAN", "program": "The DFT code and BoltzTraP2 26.3.1", "known_error": "In our tests on 28 metals, its plasma frequencies missed the measured ones by 13% in the median and were mostly too high, most of all in the magnets Fe and FeSn, at 1.7 and 2.6 times the measured."}, "notes": ["BoltzTraP2 interpolated the bands from 4426 irreducible k-points. The sums over the Fermi surface are at 300 K, without spin–orbit coupling. The plasma frequency is Drude's, unscreened. All electrons are taken to have one mean free path λ, which isn't calculated. Correlations that make electrons heavier are left out."], "structure": {"cell": {"a": 5.839, "b": 10.231, "c": 4.858}, "sites": [["Ni", "4a", 0, 0, 0.25], ["Pd", "8j", 0.1192, 0.379, 0], ["S", "8j", 0.2164, 0.1387, 0]], "relaxed_in": "r²SCAN", "starting_structure": "a calculated one from the Alexandria database"}, "values": {"plasma_frequency_eV": 3.3, "rms_fermi_velocity_1e5_m_per_s": 3.07, "resistivity_times_mean_free_path_1e-16_ohm_m2": 14.9, "lowest_plasma_frequency_eV": 3.07, "highest_plasma_frequency_eV": 3.47, "resistivity_times_mean_free_path_along_best_axis_1e-16_ohm_m2": 12.9, "resistivity_times_mean_free_path_along_worst_axis_1e-16_ohm_m2": 16.6}, "ground_state": {"method": "r²SCAN", "program": "dft", "energy_above_hull_meV_per_atom": 112, "magnetic_order": "none"}, "notes_on_the_results": {"notes": ["The plasma frequency is 3.47 eV along a, 3.34 along c and 3.07 along b, with a root mean square of 3.30. On their own k-mesh, these sums have 0.64 states per eV and atom at the Fermi level.", "The resistivity times λ is 12.9 × 10⁻¹⁶ Ω m² along a, 15.7 along c and 16.6 along b, with a harmonic mean of 14.9."]}, "run_times": {"this_property": ["r²SCAN single point with band energies, 13 runs (10 atoms, 320 k-points): from 7 s (bands at 102 k-points) to 25 s (bands at 1,107 k-points) on 16 vCPUs (AMD EPYC), summing to 3.4 min.", "BoltzTraP2, band interpolation and Boltzmann transport, 4 runs (10 atoms, 5 bands): from 3 s (102 irreducible k-points) to 13 s (1,586 irreducible k-points) on 4 vCPUs (AMD EPYC), summing to 24 s.", "BoltzTraP2, band interpolation and Boltzmann transport (10 atoms, 5 bands, 4,426 irreducible k-points): 66 s on 32 vCPUs (AMD EPYC).", "Together these used 91 vCPU-minutes."]}}